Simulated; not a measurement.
{"formula": "BaZnSn2Se6", "space_group": "C2/c", "property": "electric field gradients and quadrupole couplings", "method": {"name": "r²SCAN+rVV10", "program": "dft", "known_error": "In our tests on 74 crystals, 83 quadrupole couplings of various elements lay typically 10% from the measured ones, and within 25% four times in five, though small ones can be far off."}, "notes": ["The gradients are for atoms at rest. Vzz is the tensor's principal value of largest size. A coupling is the size of eQVzz/h, for the isotope's tabulated quadrupole moment Q (Stone, IAEA, INDC(NDS)-0833, 2021). A site's number counts its element's sites in the structure's order.", "Spin–orbit coupling is left out, which can move the gradients at and beside Sn. In our tests it moved some heavy elements' by next to nothing, and Bi's in Bi₂Se₃ by over half."], "caution": "The crystal's structure or ground state is in some doubt; see the notes after the results.", "structure": {"cell": {"a": 14.266, "b": 12.374, "c": 7.294, "beta": 113.38}, "sites": [["Ba", "4e", 0, 0.1948, 0.25], ["Zn", "4e", 0, 0.656, 0.25], ["Sn", "8f", 0.2224, 0.0997, 0.8212], ["Se", "8f", 0.091, 0.4207, 0.0932], ["Se", "8f", 0.1209, 0.0307, 0.0191], ["Se", "8f", 0.1518, 0.2827, 0.6861]], "relaxed_in": "r²SCAN+rVV10", "starting_structure": "a calculated one from the Alexandria database"}, "values": {"sites": {"Ba": {"Vzz_1e21_V_per_m2": 8.84, "asymmetry": 0.46, "isotope": "137Ba", "quadrupole_coupling_size_MHz": 50.4, "highest_NQR_line_MHz": 26.1}, "Zn": {"Vzz_1e21_V_per_m2": 6.27, "asymmetry": 0.28, "Vzz_axis": "along b", "isotope": "67Zn", "quadrupole_coupling_size_MHz": 18.5, "highest_NQR_line_MHz": 5.47}, "Sn": {"Vzz_1e21_V_per_m2": 14.7, "asymmetry": 0.74}, "Se1": {"Vzz_1e21_V_per_m2": 38.4, "asymmetry": 0.32}, "Se2": {"Vzz_1e21_V_per_m2": -29.9, "asymmetry": 0.69}, "Se3": {"Vzz_1e21_V_per_m2": 30.4, "asymmetry": 0.62}}}, "ground_state": {"method": "r²SCAN+rVV10", "program": "dft", "energy_above_hull_meV_per_atom": 82, "magnetic_order": "none"}, "notes_on_the_results": {"notes": ["The remaining notes are on the crystal's structure and ground state.", "At its size, the gap in r²SCAN+rVV10 is typically 20 to 40% too narrow, by our tests, and can be under half the real one."]}, "run_times": {"this_property": ["r²SCAN+rVV10 single point with electric field gradients (20 atoms, 75 k-points): 21 s on 16 vCPUs (AMD EPYC)."]}}